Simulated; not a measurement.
{"formula": "AgPtRhO4", "space_group": "Imma", "property": "spin–orbit splittings at the band edges", "method": {"name": "r²SCAN with spin–orbit coupling", "program": "dft", "known_error": "In our tests on 11 semiconductors with no atom heavier than tellurium, r²SCAN's split-off energies were typically 5% under the measured ones (in Carrier and Wei, arXiv:cond-mat/0403409), while its gaps are usually too narrow, and its spin splittings have had only one test against measurement (Sakano et al., arXiv:1205.3005)."}, "notes": ["The bands, and so the gap, were made self-consistent with spin–orbit coupling, with no atom moved.", "The crystal has an inversion, which with time reversal keeps every level twofold, so no band's spins are split.", "Coordinates of k are in the reciprocal axes of the conventional cell.", "The remaining notes are on the crystal's structure and ground state.", "r²SCAN puts Cu's and Ag's filled d levels too high, so such a compound's gap is typically 0.8 to 1.5 eV too narrow, and can close."], "values": {"r²SCAN_gap_without_the_coupling_eV": 0.99, "r²SCAN_gap_with_the_coupling_eV": 1.04, "valence_top_at": "near k = (0, 0.67, 0)", "conduction_bottom_at": "near k = (0.42, 0.38, 0)", "valence_spin_splitting_meV": 0, "valence_spin_splitting_coefficient_α_eV_Å": 0, "conduction_spin_splitting_meV": 0, "conduction_spin_splitting_coefficient_α_eV_Å": 0}, "structure": {"cell": {"a": 6.247, "b": 6.327, "c": 8.885}, "sites": [["Ag", "4e", 0, 0.25, 0.6314], ["Pt", "4a", 0, 0, 0], ["Rh", "4c", 0.25, 0.25, 0.25], ["O", "8h", 0, 0.0425, 0.2275], ["O", "8i", 0.2063, 0.25, 0.02]], "relaxed_in": "r²SCAN", "starting_structure": "a calculated one from the Alexandria database"}, "ground_state": {"method": "r²SCAN", "program": "dft", "energy_above_hull_meV_per_atom": 41, "magnetic_order": "none"}, "notes_on_the_results": {"notes": ["Without the coupling, neither edge is a threefold level that lies clear of the other bands, so no split-off energy is given."]}, "run_times": {"this_property": ["r²SCAN+SOC single point with band energies (14 atoms, 4×4×4 k-mesh, with a search for the band edges over many further k-points): 9 s on 16 vCPUs (AMD EPYC)."]}}